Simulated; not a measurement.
{"formula": "Na2Cd2F7", "space_group": "Cmmm", "property": "orbital make-up of the electronic states", "method": {"name": "r²SCAN, with Löwdin's projections of the states", "program": "our DFT code", "known_error": "In our tests on 61 crystals, our DFT code and VASP agreed within 0.05 eV on a centre and 1 point on a share nine times in ten, but another choice of orbitals often changes a share by 10 to 60% of itself, and typically moves a centre by 0.1 eV, or by 0.3 for an early metal's d and 0.7 for a metal's p."}, "notes": ["Our DFT code projects the states on free atoms' orbitals, made orthogonal by Löwdin's method, and our own script averages over energy, so counts and shares are approximate.", "A shell's centre is the mean energy of the middle 80% of its filled states, over all its element's atoms, and its marks are the means around their 10% and 90% points. Its count includes its share of the bonds, so a formally empty shell has one too.", "What a shell has below the lowest energy that is counted, as in the 2s bands of N, O and F, is left out, so its count can be short.", "In our tests against measurement (in arXiv:1505.05245 and arXiv:2007.11150), r²SCAN put the d states of Zn and Cd 1.6 to 3.2 eV too high.", "Energies are from the Fermi level, and states are counted down to −12 eV, or −17 for Cd 4d. A shell may have gaps between its marks, so its centre is a mean and needn't be a level. Weight in a distant band can pull a mark far out, and the centre too.", "Densities of states are of both spins, and are converged to about 5%, except beside narrow peaks and in dips. Those at the Fermi level are averaged over about 0.1 eV, so beside a steep edge they take in its tail.", "The rest of the states lies in shells that aren't named, such as most elements' outer s, or in no orbital, as between the atoms. Most metals' empty p shells aren't projected on, so their neighbours' counts and shares take in part of that weight.", "The remaining notes are on the crystal's structure and ground state.", "r²SCAN can give a metal moments that are too large, or that the real one lacks, and can choose the wrong order."], "caution": "The crystal's structure or ground state is in some doubt; see the notes after the results.", "structure": {"cell": {"a": 7.189, "b": 7.913, "c": 5.517}, "sites": [["Na", "4g", 0.2347, 0, 0], ["Cd", "4j", 0, 0.2268, 0.5], ["F", "2c", 0.5, 0, 0.5], ["F", "4k", 0, 0, 0.2601], ["F", "8m", 0.25, 0.25, 0.2515]], "relaxed_in": "r²SCAN", "starting_structure": "a calculated one from the Alexandria database"}, "values": {"filled_shells": {"Cd 4d": {"electrons_per_atom": 9.9, "centre_eV": -4.96, "lower_mark_eV": -5.6, "upper_mark_eV": -2.5}, "F 2p": {"electrons_per_atom": 5.7, "centre_eV": -1.54, "lower_mark_eV": -3.7, "upper_mark_eV": -0.5}}, "states_at_the_fermi_level_per_eV_per_atom": 0.67, "mean_states_per_eV_per_atom_in_ranges_from_the_fermi_level": {"−1.5 to 0 eV": 1.38, "−0.3 to 0 eV": 0.55, "0 to 0.3 eV": 0.31, "0 to 1.5 eV": 0.062}, "shares_at_the_fermi_level_percent": {"F 2p": 85, "Cd 4d": 14, "the rest": 1}, "states_at_the_fermi_level_per_eV_per_atom_of_its_element": {"Cd 4d": 0.51, "F 2p": 0.9}}, "ground_state": {"method": "r²SCAN", "program": "our DFT code", "energy_above_hull_meV_per_atom": 81, "magnetic_order": "ferromagnetic", "kind_of_order_is_decided_in_this_method": false}, "notes_on_the_results": {"notes": ["Within 1.5 eV of the Fermi level the density of states, per eV and atom and averaged over about 0.1 eV, is highest (1.99) at −0.90 eV. It stays above half of that from −2.12 to −0.33 eV, which reaches beyond those 1.5 eV. Within 1.5 eV of the Fermi level it is lowest (0.000) at the upper end of that range.", "The remaining notes are on the crystal's structure and ground state.", "The crystal's carriers and moments are those of holes in its anions' p bands. A functional without exact exchange spreads such holes too far, and so can a hybrid on the same symmetric structure. A real crystal would probably trap them, on single anions or in bonds between two, and not be a magnetic metal."]}, "run_times": {"this_property": ["Our DFT code, r²SCAN single point with density of states (11 atoms, 7×7×7 k-mesh, 2,028-point k-mesh for the density of states, spin-polarised): 61 s on 16 vCPUs (Intel Xeon)."]}}